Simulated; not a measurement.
{"formula": "AgMgIrF6", "space_group": "P-31c", "property": "relaxed structure and formation energy", "method": {"name": "r²SCAN", "program": "our DFT code", "known_error": "On oxides and halides in our tests, it missed measured formation enthalpies by 0.07 eV per atom and volumes by 1% on average. Its competing phases and elements may have used any of our builds. Put on one zero, their energies agreed within 0.13 meV per atom in nine of ten, but about one magnetic run in fifty ended in another state."}, "notes": ["A learned potential took the relaxation's first steps, and DFT finished it. No distortion of lower symmetry was looked for, except any that an order of spins or orbitals brings, so the crystal may be unstable against one.", "The values with spin–orbit coupling rest on a further run, with no atom moved. All the others leave it out. In our tests on six compounds, our DFT code and VASP differed by 0.01 eV per atom on average in the coupling's effect on the formation energy.", "The hull is built from a list of measured and predicted phases of these elements, in the same method. Most of those were relaxed by a learned potential and then loosely by DFT, which in a few left the potential's cell as it was.", "In our tests the cohesive energies of 22 transition metals missed by 0.4 eV per atom on average, and a compound carries its elements' errors in proportion.", "The formation energy is relative to fcc Ag, hcp Mg, fcc Ir and F₂ molecules.", "Our list of phases has no other structure of this formula, so none was compared.", "r²SCAN puts Cu's and Ag's filled d levels too high, so such a compound's gap is typically 1 to 2 eV too narrow, and can close.", "With spin–orbit coupling a gap in r²SCAN is usually too narrow, so it needn't be nearer the real one than the gap without."], "structure": {"cell": {"a": 5.311, "c": 10.401}, "sites": [["Ag", "2b", 0, 0, 0], ["Mg", "2c", "1/3", "2/3", 0.25], ["Ir", "2d", "2/3", "1/3", 0.25], ["F", "12i", 0.0028, 0.3584, 0.1488]], "relaxed_in": "r²SCAN", "before_relaxation": {"source": "a calculated one from the Alexandria database", "space_group": "P-31c", "cell": {"a": 5.392, "c": 10.571}, "sites": [["Ag", "2b", 0, 0, 0], ["Mg", "2c", "1/3", "2/3", 0.25], ["Ir", "2d", "2/3", "1/3", 0.25], ["F", "12i", 0.0016, 0.3597, 0.1486]]}}, "values": {"formation_energy_eV_per_atom": -2.196, "energy_above_hull_meV_per_atom": 59, "cohesive_energy_eV_per_atom": 4.08, "band_gap_eV": 2.54, "gap_is_direct": true, "least_direct_gap_eV": 2.54, "density_g_per_cm3": 5.73, "volume_Å3_per_atom": 14.12, "magnetic_order": "none", "formation_energy_with_spin_orbit_eV_per_atom": -2.208, "band_gap_with_spin_orbit_eV": 2.22, "least_direct_gap_with_spin_orbit_eV": 2.22, "dimensions_of_bonding": 3, "is_polar": false, "nearest_neighbours_Å": {"Mg–F": 2.0, "Ir–F": 2.02, "Ag–F": 2.45}, "neighbours": {"Ag": "6 F at 2.45 Å [AgF₆ octahedron, angles 84 to 96°]", "Mg": "6 F at 2.00 Å [MgF₆ octahedron, angles 81 to 95°]", "Ir": "6 F at 2.02 Å [IrF₆ octahedron, angles 80 to 95°]", "F": "1 Mg at 2.00 Å, 1 Ir at 2.02 Å and 1 Ag at 2.45 Å"}, "shortest_distances_of_other_pairs_Å": {"Mg–Ir": 3.07}, "lowest_mixture_of_other_formulas": [{"formula": "AgIrF5", "space_group": "C2/c", "share_of_atoms": 0.389, "formation_energy_eV_per_atom": -1.556, "structure_is_by_analogy": true}, {"formula": "MgF2", "space_group": "P4_2/mnm", "share_of_atoms": 0.333, "formation_energy_eV_per_atom": -3.835, "structure_is_from": "the Materials Project"}, {"formula": "Ag2IrF6", "space_group": "P4_2/mnm", "share_of_atoms": 0.25, "formation_energy_eV_per_atom": -1.488, "structure_is_from": "OQMD"}, {"formula": "Ir", "share_of_atoms": 0.028}], "energy_above_that_mixture_meV_per_atom": 59}, "notes_on_the_results": {"notes": ["Through its 6 F, Ag shares corners with 6 Mg and 6 Ir. Through its 6 F, Mg shares edges with 3 Ir, and corners with 6 Ag. Through its 6 F, Ir shares edges with 3 Mg, and corners with 6 Ag.", "No moments survive from a start with parallel spins.", "The band gap is direct, at Γ."]}, "run_times": {"relaxation_and_ground_state": ["The learned potential PET-MAD, first guess at the structure, which DFT may not use (18 atoms): 19 s on 4 vCPUs (AMD EPYC).", "Our DFT code, r²SCAN single point, 3 runs (18 atoms): from 10 s (32 k-points) to 21 s (196 k-points) on 4 vCPUs (AMD EPYC), summing to 47 s.", "Our DFT code, r²SCAN relaxation (18 atoms, 48 k-points, 6 steps): 22 s on 4 vCPUs (AMD EPYC).", "Our DFT code, r²SCAN single point with band energies, 2 runs (18 atoms, 48 k-points): 12 s (bands at 3 k-points) and 20 s (bands at 35 k-points) on 4 vCPUs (AMD EPYC).", "Our DFT code, r²SCAN+SOC single point with band energies, 2 runs (18 atoms, 32 k-points): 9 s (bands at 10 k-points) and 10 s (with a search for the band edges over many further k-points) on 16 vCPUs (AMD EPYC).", "Together these used 13 vCPU-minutes."]}}